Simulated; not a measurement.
{"material": "amorphous SiO₂/largely crystalline HfO₂ with an oxide layer of 50% Pa and 50% Ta, at 3.6×10¹⁴ cations/cm²", "family": "thinner and thicker dipole layers between amorphous silica and largely crystalline hafnia", "design": {"dopant": "Ta", "codopant": "Pa", "share": 50, "cations": 4}, "added_cations_1e14_per_cm2": {"Pa": 1.81, "Ta": 1.81}, "method": "Learned potentials made this structure. NEP89 quenched the two films, and PET-MAD relaxed them, and then, with every mass set to 25 u, melted the middle of the stack at 5000 K, held it at 3200 K for 4.5 ps, cooled it to 1400 K in 9 ps and then to 100 K, and relaxed it. r²SCAN at 500 eV (PAW, Γ point, dipole correction) then relaxed it for up to 12 steps, towards 0.12 eV/Å. Atoms tagged 0 stayed where the potentials put them, and those tagged 2 moved as one body. The undoped stacks' and crystalline oxides' values were calculated beforehand in the DFT code, with the same PAW files. A threshold shift is the vacuum step of a blank, which is the same stack with a layer of HfO₂, less this stack's. The blank's layer has as many cations as this one. What HSE06 adds to the blank is taken from a blank with eight. No cell was tested for whether bonds still join the silica to the hafnia.", "check_against_measurements": "At this dose the method failed its check. With La, Al and Y, mean shifts from the blank were 0.165 V off, where predicting no shift gives 0.166, though the three came out in the measured order. From the stack with no layer, which wasn't the check's zero, they were 0.05 V off. The measured values were interpolated or scaled from other doses, and the other elements and quantities are unchecked at this one. No measured shift was compared for Pa. Measured with Ta alone, in other stacks: about +0.1 V from a cap of unknown dose (Sato et al., VLSI Symposium 2008).", "limits": "There is no silicon channel, gate metal or fixed charge, and the layer was put at the interface by hand. The potentials have no explicit long-range electrostatics. PET-MAD's energies favour large dipoles more than r²SCAN's do, so it probably exaggerates differences between layers. The slab's free faces can set its gap. The melt's height is fixed by an assumed volume for each oxide, which the added thickness mostly repeats.", "note": "This is one small glass. Its step scatters from glass to glass by 0.6 to 1.2 V, depending on the layer, so only the mean of many is a prediction. A state's shares are as the DFT code divides it among the atoms, and another division would give other shares.", "zero_of_the_shifts": "The blank only adds HfO₂ to HfO₂, which should shift nothing, yet its vacuum step lies 0.21 ± 0.05 V from that of the stack with no layer, for an unknown cause. So the zero of these shifts is unsure by about that much, and those from the blank were mostly more negative than the measured ones.", "threshold_shift_of_all_cells_V": {"mean": -0.216, "standard_error": 0.064, "cells": 125, "mean_from_the_stack_with_no_layer": -0.003}, "r2SCAN": {"vacuum_step_hafnia_less_silica_eV": -0.924, "slab_gap_eV": 2.865, "highest_filled_state_shares": {"O": 0.96, "Si": 0.0, "Hf": 0.04, "Pa": 0.0, "Ta": 0.0}, "lowest_empty_state_shares": {"O": 0.1, "Si": 0.0, "Hf": 0.01, "Pa": 0.88, "Ta": 0.0}, "threshold_shift_V": -0.249, "largest_force_left_eV_per_angstrom": 0.062, "dopants": {"Pa": {"effective_coordination_number": 4.96, "oxygen_bond_angstrom": 2.133, "share_of_its_oxygens_on_Si": 0.18, "share_of_its_oxygens_on_Hf": 0.82}, "Ta": {"effective_coordination_number": 4.9, "oxygen_bond_angstrom": 1.935, "share_of_its_oxygens_on_Si": 0.64, "share_of_its_oxygens_on_Hf": 0.36}}, "Si_O_Si_bridges": 41, "oxygens_on_one_Si": 14, "O_O_bonds": 0}, "structure_from_the_learned_potentials": {"cell_angstrom": [10.5, 10.5, 28.0], "elements": "O Si O Si O O O Si O O Si Si O O Si Si O Si O Si O O O O O O Si O O Si Si O Si O O O O O O O O O Si O Si Si Si Si O O O O O O O O Si Si O O O O Si Si O O Si O O O O Si O O Hf O Hf O O O O O O O Hf Hf O Hf O O O O O O O O O O O Hf O Hf O O O Hf Hf O Hf O Hf O O O O Hf O O O O O Hf Hf Hf O Hf O Hf O O O O O Hf Hf O Hf Hf Hf O Hf O Hf O Pa O O O Ta O O Pa O O O O O Ta", "tags": "10011010111001110001011000111001110010000001100101111000100010110011111012112111111111122212211122222221211122212221212122211111222121122221112211111111111111", "positions_angstrom": [[5.578, 2.344, 11.898], [8.084, 5.656, 6.491], [2.458, 1.23, 7.688], [2.889, 1.059, 13.592], [4.223, 6.323, 9.845], [4.621, 7.228, 5.396], [2.317, 3.006, 9.806], [8.967, 0.831, 7.076], [3.671, 7.449, 12.261], [6.619, 8.311, 10.618], [1.483, 2.241, 10.982], [7.81, 8.662, 6.693], [7.625, 8.585, 8.326], [9.284, 3.767, 9.218], [3.28, 6.328, 11.163], [6.811, 9.456, 9.492], [8.011, 5.58, 8.12], [2.859, 3.557, 5.658], [8.404, 7.239, 6.164], [9.253, 3.656, 10.834], [5.014, 1.647, 7.134], [9.013, 5.327, 10.899], [9.643, 0.604, 13.34], [6.356, 9.006, 6.061], [0.539, 3.223, 7.856], [4.599, 8.04, 7.86], [6.728, 1.875, 10.869], [0.176, 3.099, 11.423], [5.867, 4.614, 13.477], [5.016, 5.669, 5.81], [3.93, 6.607, 8.286], [7.22, 0.297, 10.498], [1.254, 7.348, 9.151], [3.505, 4.838, 11.823], [9.648, 1.973, 6.127], [4.716, 5.544, 7.388], [1.143, 0.824, 10.295], [10.43, 6.488, 8.844], [6.643, 5.344, 5.726], [5.637, 10.237, 8.65], [2.336, 6.854, 8.044], [2.965, 3.714, 7.27], [6.07, 1.26, 8.281], [8.076, 2.672, 11.322], [6.687, 8.684, 12.196], [10.417, 3.417, 6.337], [4.815, 8.59, 6.33], [0.265, 7.604, 14.552], [9.85, 0.458, 8.37], [9.848, 9.719, 10.924], [8.121, 9.08, 12.739], [2.464, 1.992, 12.288], [1.814, 6.841, 10.609], [3.967, 4.629, 5.063], [7.546, 1.38, 7.634], [0.984, 8.976, 8.935], [9.598, 9.678, 12.55], [3.644, 0.997, 6.545], [3.87, 9.921, 6.115], [9.304, 4.615, 6.106], [4.362, 1.642, 13.964], [1.226, 3.705, 5.355], [9.207, 5.426, 9.216], [8.977, 1.451, 14.619], [8.76, 9.914, 6.288], [3.258, 1.998, 5.299], [0.167, 10.234, 9.594], [2.876, 9.957, 13.385], [6.05, 2.338, 9.465], [9.392, 3.016, 14.48], [6.18, 7.508, 13.2], [2.073, 2.758, 8.222], [0.101, 8.638, 13.285], [3.166, 9.11, 21.115], [2.258, 2.897, 16.226], [5.506, 10.404, 17.547], [1.413, 7.996, 21.4], [1.484, 7.584, 19.258], [3.348, 3.97, 14.453], [4.354, 7.27, 14.977], [8.29, 7.888, 19.24], [6.599, 2.283, 17.159], [9.619, 6.458, 14.631], [10.033, 6.079, 17.493], [2.83, 5.842, 18.974], [4.556, 8.573, 17.153], [4.965, 8.046, 19.122], [10.164, 0.083, 22.503], [8.413, 4.181, 22.929], [4.912, 4.18, 22.937], [9.897, 3.408, 17.287], [8.415, 1.375, 22.878], [1.416, 9.435, 22.927], [7.868, 5.188, 18.829], [4.938, 5.34, 18.9], [3.116, 6.916, 17.27], [10.163, 9.111, 21.114], [8.412, 9.433, 22.929], [4.913, 6.623, 22.88], [3.165, 5.33, 22.505], [10.161, 1.333, 20.918], [3.166, 0.08, 22.506], [1.41, 6.624, 22.872], [8.685, 2.699, 19.327], [1.41, 1.376, 22.876], [9.733, 4.535, 18.942], [9.723, 1.426, 18.055], [1.333, 1.629, 17.433], [6.664, 0.081, 22.505], [3.166, 3.861, 21.114], [8.412, 2.745, 21.403], [5.089, 2.546, 19.296], [6.66, 3.862, 21.116], [3.165, 1.334, 20.923], [4.914, 9.432, 22.932], [1.204, 10.358, 16.31], [6.658, 6.584, 20.923], [3.077, 4.305, 17.44], [6.661, 9.112, 21.113], [0.162, 8.57, 15.925], [10.163, 6.583, 20.919], [8.412, 7.996, 21.403], [6.662, 5.33, 22.507], [2.992, 5.788, 15.592], [5.076, 5.083, 16.068], [6.526, 1.08, 18.79], [0.277, 10.039, 18.155], [9.723, 4.618, 15.616], [1.416, 4.182, 22.929], [3.165, 6.584, 20.922], [4.917, 1.374, 22.881], [7.741, 4.907, 15.913], [8.415, 6.622, 22.873], [6.576, 6.634, 18.827], [5.1, 3.691, 17.655], [10.165, 3.859, 21.114], [4.914, 7.994, 21.404], [1.415, 2.745, 21.402], [10.164, 5.33, 22.502], [1.253, 4.696, 19.309], [5.639, 1.017, 15.685], [5.468, 9.727, 12.491], [4.913, 2.744, 21.406], [6.662, 1.336, 20.921], [10.18, 8.013, 18.241], [7.374, 1.189, 14.708], [2.869, 9.572, 16.763], [8.241, 0.213, 18.438], [4.299, 8.671, 13.586], [4.151, 2.225, 16.481], [9.684, 0.882, 16.006], [6.514, 6.189, 15.03], [1.865, 1.303, 14.842], [1.252, 4.588, 15.645], [1.762, 7.008, 14.54], [5.088, 9.61, 15.175], [6.394, 7.428, 16.891], [4.479, 3.597, 12.946]]}, "structure_after_r2SCAN": {"cell_angstrom": [10.5, 10.5, 28.0], "elements": "O Si O Si O O O Si O O Si Si O O Si Si O Si O Si O O O O O O Si O O Si Si O Si O O O O O O O O O Si O Si Si Si Si O O O O O O O O Si Si O O O O Si Si O O Si O O O O Si O O Hf O Hf O O O O O O O Hf Hf O Hf O O O O O O O O O O O Hf O Hf O O O Hf Hf O Hf O Hf O O O O Hf O O O O O Hf Hf Hf O Hf O Hf O O O O O Hf Hf O Hf Hf Hf O Hf O Hf O Pa O O O Ta O O Pa O O O O O Ta", "tags": "10011010111001110001011000111001110010000001100101111000100010110011111012112111111111122212211122222221211122212221212122211111222121122221112211111111111111", "positions_angstrom": [[5.502, 2.28, 11.883], [8.084, 5.656, 6.491], [2.458, 1.23, 7.688], [2.753, 0.978, 13.516], [4.2, 6.282, 9.837], [4.621, 7.228, 5.396], [2.282, 2.991, 9.804], [8.967, 0.831, 7.076], [3.596, 7.374, 12.212], [6.558, 8.287, 10.57], [1.413, 2.236, 10.954], [7.81, 8.662, 6.693], [7.625, 8.585, 8.326], [9.279, 3.768, 9.207], [3.213, 6.261, 11.122], [6.802, 9.454, 9.485], [8.011, 5.58, 8.12], [2.859, 3.557, 5.658], [8.404, 7.239, 6.164], [9.207, 3.661, 10.824], [5.014, 1.647, 7.134], [8.992, 5.332, 10.888], [9.483, 0.593, 13.226], [6.356, 9.006, 6.061], [0.539, 3.223, 7.856], [4.599, 8.04, 7.86], [6.684, 1.863, 10.871], [0.125, 3.098, 11.416], [5.669, 4.555, 13.435], [5.016, 5.669, 5.81], [3.93, 6.607, 8.286], [7.201, 0.288, 10.5], [1.247, 7.351, 9.136], [3.368, 4.762, 11.758], [9.648, 1.973, 6.127], [4.716, 5.544, 7.388], [1.083, 0.806, 10.308], [10.43, 6.488, 8.844], [6.643, 5.344, 5.726], [5.637, 10.237, 8.65], [2.336, 6.854, 8.044], [2.965, 3.714, 7.27], [6.07, 1.26, 8.281], [8.017, 2.693, 11.311], [6.584, 8.646, 12.147], [10.417, 3.417, 6.337], [4.815, 8.59, 6.33], [0.118, 7.542, 14.474], [9.85, 0.458, 8.37], [9.772, 9.665, 10.869], [8.012, 9.044, 12.694], [2.404, 1.971, 12.24], [1.762, 6.798, 10.584], [3.967, 4.629, 5.063], [7.546, 1.38, 7.634], [0.984, 8.976, 8.935], [9.48, 9.648, 12.484], [3.644, 0.997, 6.545], [3.87, 9.921, 6.115], [9.304, 4.615, 6.106], [4.225, 1.539, 13.908], [1.226, 3.705, 5.355], [9.207, 5.43, 9.214], [8.784, 1.402, 14.506], [8.76, 9.914, 6.288], [3.258, 1.998, 5.299], [0.136, 10.212, 9.587], [2.748, 9.891, 13.252], [6.037, 2.34, 9.46], [9.213, 2.964, 14.382], [6.074, 7.473, 13.141], [2.073, 2.758, 8.222], [-0.021, 8.634, 13.256], [2.841, 9.002, 20.985], [2.055, 2.82, 16.113], [5.301, 10.354, 17.471], [1.088, 7.888, 21.271], [1.134, 7.473, 19.112], [3.17, 3.863, 14.372], [4.213, 7.156, 14.853], [7.982, 7.763, 19.127], [6.387, 2.237, 17.046], [9.498, 6.376, 14.494], [9.737, 6.02, 17.417], [2.52, 5.746, 18.849], [4.343, 8.531, 17.088], [4.674, 7.968, 19.03], [9.839, -0.026, 22.373], [8.088, 4.072, 22.8], [4.587, 4.072, 22.807], [9.649, 3.326, 17.184], [8.091, 1.266, 22.748], [1.091, 9.326, 22.797], [7.505, 5.03, 18.63], [4.622, 5.248, 18.83], [2.894, 6.846, 17.163], [9.838, 9.002, 20.984], [8.088, 9.324, 22.799], [4.588, 6.515, 22.75], [2.84, 5.222, 22.376], [9.836, 1.225, 20.789], [2.841, -0.029, 22.376], [1.086, 6.516, 22.742], [8.34, 2.548, 19.179], [1.085, 1.268, 22.746], [9.41, 4.441, 18.819], [9.501, 1.31, 17.937], [1.102, 1.543, 17.289], [6.339, -0.028, 22.376], [2.841, 3.752, 20.985], [8.087, 2.636, 21.274], [4.815, 2.421, 19.168], [6.335, 3.753, 20.986], [2.84, 1.225, 20.794], [4.589, 9.323, 22.803], [0.995, 10.28, 16.185], [6.333, 6.476, 20.794], [2.835, 4.226, 17.341], [6.336, 9.004, 20.984], [-0.052, 8.46, 15.874], [9.838, 6.474, 20.789], [8.087, 7.887, 21.273], [6.337, 5.221, 22.378], [2.803, 5.718, 15.505], [4.865, 5.002, 15.996], [6.361, 1.045, 18.681], [0.08, 9.954, 18.034], [9.536, 4.566, 15.515], [1.092, 4.074, 22.799], [2.84, 6.475, 20.792], [4.592, 1.266, 22.752], [7.557, 4.873, 15.762], [8.09, 6.513, 22.743], [6.267, 6.522, 18.729], [4.861, 3.606, 17.58], [9.84, 3.75, 20.984], [4.589, 7.885, 21.274], [1.09, 2.636, 21.272], [9.84, 5.222, 22.372], [0.946, 4.573, 19.18], [5.456, 0.955, 15.61], [5.354, 9.682, 12.41], [4.588, 2.635, 21.276], [6.337, 1.227, 20.792], [9.849, 7.976, 18.138], [7.183, 1.138, 14.597], [2.686, 9.518, 16.552], [8.027, 0.062, 18.238], [4.185, 8.63, 13.506], [3.94, 2.149, 16.388], [9.477, 0.793, 15.878], [6.266, 6.123, 14.958], [1.684, 1.216, 14.72], [1.06, 4.523, 15.542], [1.625, 6.984, 14.457], [4.947, 9.522, 15.103], [6.123, 7.356, 16.817], [4.315, 3.503, 12.881]]}, "run_times": ["melt and quench of 2 cells with the learned potential PET-MAD, 64 runs (158 atoms): 1,996 to 6,061 s each on 4 vCPUs (AMD EPYC, Intel Xeon).", "r²SCAN relaxation, 128 runs (158 atoms): 222 to 3,724 s each on 16 vCPUs (AMD EPYC, Intel Xeon).", "HSE06 single point, 4 runs (158 atoms): 370 to 707 s each on 16 vCPUs (AMD EPYC, Intel Xeon)."]}